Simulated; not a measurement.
{"formula": "BaTi(BO3)2", "space_group": "R-3", "property": "point defect", "of": {"defect": "Mn on Ti's site"}, "method": {"name": "r²SCAN supercell at one k-point, searched from several starting structures in PBEsol, corrected for its size, and set against HSE06's band edges", "program": "VASP 6.6.1, with our DFT code for the band edges and the permittivity, and pydefect 0.10.1 for the correction", "known_error": "Twenty-nine levels of Ti to Cu, nearly all in tetrahedral semiconductors, were 0.2 eV from measured ones on average, but both in gaps of over 3.5 eV were 0.8 too high; formation energies were 0.5 eV off for Schottky and Frenkel pairs, nearly all in halides, and a like calculation of neutral oxygen vacancies was 0.8 eV off."}, "notes": ["Charges from +3 to −3 were calculated, in a supercell of 80 atoms whose images lie 10.1 Å apart. There, at one mean-value k-point, away from Γ, VASP relaxed 36 defect structures with PBEsol, and then, with r²SCAN, the best at each charge that the defect held. A relaxation stops, often at its first step in the second functional, once it is predicted to gain under 4 meV more in the first or 8 meV in the second, and that gain is counted. One that runs out of steps may have up to 50 meV left. The size correction (after Kumagai and Oba) uses a static permittivity of 15.0 to 17.6 by axis.", "Only the nearest neighbours are listed, so longer bonds may be left out.", "The remaining notes are on the crystal's structure and ground state.", "The gap in r²SCAN is typically 20 to 30% too narrow, by our tests."], "caution": "Some of these results are doubtful; see the notes after them.", "structure": {"cell": {"a": 5.039, "c": 16.418}, "sites": [["Ba", "3a", 0, 0, 0], ["Ti", "3b", 0, 0, 0.5], ["B", "6c", 0, 0, 0.2339], ["O", "18f", 0.0239, 0.4671, 0.9035]], "relaxed_in": "r²SCAN", "starting_structure": "a measured one from the Crystallography Open Database"}, "values": {"stable_charges": null, "transition_levels": null, "formation_energy_with_fermi_level_at_valence_band_top_eV": null, "formation_energy_with_fermi_level_in_mid_gap_eV": null}, "ground_state": {"method": "r²SCAN", "program": "our DFT code", "energy_above_hull_meV_per_atom": 0, "magnetic_order": "none"}, "notes_on_the_results": {"notes": ["The perfect crystal gains by a distortion that a defect or a carrier set off in another calculation, so it is probably unstable at 0 K, and these numbers are for the undistorted form.", "The band edges are HSE06's, by our DFT code, 4.2 eV apart. Aligned by the mean electrostatic potential, HSE06's valence-band top lies 0.79 eV below r²SCAN's, and its conduction-band bottom 0.56 eV above r²SCAN's, whose gap is 2.89 eV with the supercell's settings. Unless it is said below, a deep level stays put while those edges move, so its depth changes by that edge's shift.", "The defect's levels aren't settled, since at a charge of +3, +1 and −3 a run didn't finish or didn't settle.", "The study goes on without counting those runs of the defect, so none of the numbers below is settled. That leaves no calculated state at a charge of +3, +1 and −3, though one there may be stable. It may lie far lower, so any formation energy below may be far too high, and any charge beyond those that were calculated is a guess. As the Fermi level rises through the gap, the defect's charge goes from 0 to −1, then −2. (0/−1) lies 2.68 eV above the valence-band top and 1.55 eV below the conduction-band bottom. (−1/−2) lies 3.51 eV above the valence-band top and 0.73 eV below the conduction-band bottom.", "At a charge of 0, with three unpaired electrons and 96% of the atoms' spin on one Mn, it has 6 O at 1.90 Å, where Ti had 6 O at 1.95 Å. At a charge of −1, with four unpaired electrons and 95% of the atoms' spin on one Mn, it has 6 O at 1.93 to 2.16 Å, where Ti had 6 O at 1.95 Å. At a charge of −2, with five unpaired electrons and 94% of the atoms' spin on one Mn, it has 6 O at 2.11 Å, where Ti had 6 O at 1.95 Å.", "Formation energy, not settled: 0.31 eV with the Fermi level in mid-gap (0.31 eV at the valence-band top and −1.97 eV at the conduction-band bottom), under the conditions of growth that favour the defect most, with chemical potentials, counted from the elements at 0 K, of −3.93 eV for Mn and −7.97 eV for Ti, in equilibrium with O₂ gas at 1000 K and 1 bar, solid BaB₄O₇ from the Materials Project, solid BaMn₈O₁₆ (structure by analogy) and solid Ba₄Mn₃TiO₁₂ (structure by analogy). Where the energy is below zero, the defect would form until it had moved the Fermi level.", "At a charge of −1 the defect can capture a hole from the valence-band top, which frees 2.68 eV. Its luminescence isn't settled, since its levels aren't, so these numbers are only for information. The atoms then move, by 3.8 amu^½ Å in mass-weighted distance, and give 1.42 eV to phonons, so the emission peaks at 1.27 eV. Of that relaxation, 0.40 eV is the correction for the cell's size, mostly for the ions' polarisation beyond it. The motion and its forces are only those within the cell. By the forces that set off that motion, the phonons' mean energy is 74 meV, and so the Huang–Rhys factor is 19. That makes the band 0.76 eV wide at half its height in the cold, and 0.81 eV at 300 K. The two states' parabolas cross 0.28 eV up, which is the classical barrier to capture without light. Any error in HSE06's gap passes into these energies.", "At a charge of +3, +1, −2 and −3 at least one starting structure didn't settle, or rearranged the whole cell, and is left out. Where Mn has a partly filled d or f shell, its levels are less sure, since r²SCAN misplaces such a shell."]}, "run_times": {"this_property": ["Our DFT code, r²SCAN single point (10 atoms, 81 k-points): 4 s on 4 vCPUs (Intel Xeon 6975P-C).", "Our DFT code, HSE06 single point with band energies (10 atoms, 81 k-points, bands at 1 k-point): 4.9 min on 16 vCPUs (AMD EPYC).", "Our DFT code, r²SCAN single point with band energies (10 atoms, 196 k-points, bands at 4 k-points): 7 s on 4 vCPUs (AMD EPYC).", "Our DFT code, r²SCAN DFPT Γ-point phonons, permittivity and Born charges with their ground state (10 atoms, 162 k-points, further k-points of its own for the field's response): 4 s on one H100 GPU.", "pydefect, finite-size charge corrections, 28 runs: 2 to 3 s each on 4 vCPUs (AMD EPYC), summing to 68 s.", "Its runs, timed or not, include those on the perfect crystal, and any on an element, but not those behind its hull of competing phases."]}}